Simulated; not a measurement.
{"formula": "TiIrP", "space_group": "Pnma", "property": "Mössbauer parameters", "of": {"nucleus": "193Ir"}, "method": {"name": "r²SCAN", "program": "dft", "known_error": "These runs use's own PAW data, which differ from the ground state's."}, "notes": ["Spin–orbit coupling is left out, which can move the gradients at and beside Ir. In our tests it moved some heavy elements' by next to nothing, and Bi's in Bi₂Se₃ by over half.", "Where the asymmetry is near 1, the signs and Vzz's axis say little."], "values": {"sites": {"Ir": {"isomer_shift_mm_per_s": -0.4, "quadrupole_splitting_mm_per_s": 0.69, "Vzz_1e21_V_per_m2": 3.98, "asymmetry": 0.92, "Vzz_axis": "along a"}}}, "structure": {"cell": {"a": 6.268, "b": 3.716, "c": 7.133}, "sites": [["Ti", "4c", 0.0265, 0.25, 0.1728], ["Ir", "4c", 0.1458, 0.25, 0.566], ["P", "4c", 0.2565, 0.25, 0.8769]], "relaxed_in": "r²SCAN", "starting_structure": "a calculated one, made by putting other elements into a structure from the Materials Project or the Crystallography Open Database and relaxing it with the learned potential PET-OMat"}, "ground_state": {"method": "r²SCAN", "program": "dft", "energy_above_hull_meV_per_atom": 0, "magnetic_order": "none"}, "notes_on_the_results": {"notes": ["The parameters are for atoms at rest. Velocities are for the γ ray of 73 keV. The splitting has the sign of eQVzz, for the ground level's tabulated quadrupole moment Q of +751 mb (Stone, IAEA, INDC(NDS)-0833, 2021).", "By Löwdin's projections in the DFT code, Ir's d orbitals hold 8.12 electrons, and dxy + dx²−y² − (dxz + dyz)/2 − dz² is −0.02, with z along the axis of Vzz. These counts move charge from anions to cations, so they compare only between sites with like neighbours, and to about 0.03 electron. A positive imbalance makes Vzz more positive, but uneven p orbitals, which aren't counted, often outweigh it.", "The isomer shift is against Ir metal, from the density at the nucleus by a straight line that is fitted to the measured shifts of 7 sites. So few sites make the known error itself unsure, and five of them are complex ions, which we calculated in salts of our own choice."]}, "run_times": {"this_property": ["r²SCAN single point with electric field gradients (12 atoms, 1,120 k-points): 1.7 min on 4 vCPUs (Intel Xeon).", "r²SCAN single point with electric field gradients on a coarser k-mesh as a check (12 atoms, 540 k-points): 17 s on 4 vCPUs (Intel Xeon).", "r²SCAN single point (12 atoms, 540 k-points): 35 s on 4 vCPUs (AMD EPYC).", "Together these used 10 vCPU-minutes."]}}